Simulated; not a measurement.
{"formula": "BaCa2ZnS4", "space_group": "Cmcm", "property": "shifts of the vibrations at Γ with pressure", "method": {"name": "harmonic modes at Γ, from force constants by perturbation theory in r²SCAN, in cells with 2% less and more volume, with the shape and atoms relaxed", "program": "The DFT code, with our own scripts for the modes and their slopes", "known_error": "In our tests on 14 insulators without moments, half of 62 measured slopes, all under 10 cm⁻¹ per GPa, were met within 0.4, and nine in ten within 1.1."}, "notes": ["A Grüneisen parameter is −d ln ν/d ln V, and a slope is that times the frequency over the bulk modulus, both at zero pressure and 0 K.", "A line whose frequency is imaginary or zero is given no shift.", "In our tests, two codes' Grüneisen parameters differed by up to 0.15 for lines above 170 cm⁻¹, and mostly by up to 0.4 for those from 90 to 150, and none under 90 was compared. For a line near 90 cm⁻¹ that pressure softens fast, they were −5.9 and −4.4.", "Polar modes are taken at their transverse frequencies.", "A negative frequency is an imaginary one.", "The remaining notes are on the crystal's structure and ground state.", "The gap in r²SCAN is typically 20 to 30% too narrow, by our tests."], "caution": "Some of these results are doubtful; see the notes after them.", "values": {"highest_mode_slope_cm-1_per_GPa": null, "highest_mode_gruneisen_parameter": null, "least_gruneisen_parameter_of_modes_from_50_cm-1": null, "modes": [{"frequency_cm-1": -35, "symmetry": "B1u", "allowed_in": "infrared", "gruneisen_parameter": null, "slope_cm-1_per_GPa": null, "kinetic_energy_and_motion": "S 51%, Ba 35%"}, {"frequency_cm-1": 55, "symmetry": "B1g", "allowed_in": "Raman", "gruneisen_parameter": null, "slope_cm-1_per_GPa": null, "kinetic_energy_and_motion": "Ba 65%, Zn 17%, S 16%"}, {"frequency_cm-1": 59, "symmetry": "Ag", "allowed_in": "Raman", "gruneisen_parameter": null, "slope_cm-1_per_GPa": null, "kinetic_energy_and_motion": "Ba 61%, Zn 22%, S 15%"}, {"frequency_cm-1": 63, "symmetry": "B3g", "allowed_in": "Raman", "gruneisen_parameter": null, "slope_cm-1_per_GPa": null, "kinetic_energy_and_motion": "Ba 95%"}, {"frequency_cm-1": 82, "symmetry": "Au", "allowed_in": "neither Raman nor infrared", "gruneisen_parameter": null, "slope_cm-1_per_GPa": null, "kinetic_energy_and_motion": "Ca 56%, S 44%"}, {"frequency_cm-1": 82, "symmetry": "B2u", "allowed_in": "infrared", "gruneisen_parameter": null, "slope_cm-1_per_GPa": null, "kinetic_energy_and_motion": "S 70%, Ba 17%"}, {"frequency_cm-1": 91, "symmetry": "B3u", "allowed_in": "infrared", "gruneisen_parameter": null, "slope_cm-1_per_GPa": null, "kinetic_energy_and_motion": "Ba 63%, Ca 17%"}, {"frequency_cm-1": 99, "symmetry": "B1g", "allowed_in": "Raman", "gruneisen_parameter": null, "slope_cm-1_per_GPa": null, "kinetic_energy_and_motion": "Zn 62%, Ba 29%"}, {"frequency_cm-1": 99, "symmetry": "B1u", "allowed_in": "infrared", "gruneisen_parameter": null, "slope_cm-1_per_GPa": null, "kinetic_energy_and_motion": "Ca 48%, S 42%"}, {"frequency_cm-1": 108, "symmetry": "B3u", "allowed_in": "infrared", "gruneisen_parameter": null, "slope_cm-1_per_GPa": null, "kinetic_energy_and_motion": "Zn 58%, Ca 22%, S 20%"}, {"frequency_cm-1": 114, "symmetry": "B2u", "allowed_in": "infrared", "gruneisen_parameter": null, "slope_cm-1_per_GPa": null, "kinetic_energy_and_motion": "Ca 41%, S 28%, Ba 24%"}, {"frequency_cm-1": 114, "symmetry": "B1u", "allowed_in": "infrared", "gruneisen_parameter": null, "slope_cm-1_per_GPa": null, "kinetic_energy_and_motion": "S 46%, Zn 33%, Ba 18%"}, {"frequency_cm-1": 122, "symmetry": "B3g", "allowed_in": "Raman", "gruneisen_parameter": null, "slope_cm-1_per_GPa": null, "kinetic_energy_and_motion": "Zn 73%, S 24%"}, {"frequency_cm-1": 126, "symmetry": "Ag", "allowed_in": "Raman", "gruneisen_parameter": null, "slope_cm-1_per_GPa": null, "kinetic_energy_and_motion": "Zn 41%, Ba 32%, S 16%"}, {"frequency_cm-1": 136, "symmetry": "B2g", "allowed_in": "Raman", "gruneisen_parameter": null, "slope_cm-1_per_GPa": null, "kinetic_energy_and_motion": "S 52%, Ca 48%"}, {"frequency_cm-1": 137, "symmetry": "B2u", "allowed_in": "infrared", "gruneisen_parameter": null, "slope_cm-1_per_GPa": null, "kinetic_energy_and_motion": "Zn 43%, S 29%, Ba 25%"}, {"frequency_cm-1": 141, "symmetry": "B1g", "allowed_in": "Raman", "gruneisen_parameter": null, "slope_cm-1_per_GPa": null, "kinetic_energy_and_motion": "Ca 49%, S 39%"}, {"frequency_cm-1": 151, "symmetry": "B3g", "allowed_in": "Raman", "gruneisen_parameter": null, "slope_cm-1_per_GPa": null, "kinetic_energy_and_motion": "Ca 65%, S 30%"}, {"frequency_cm-1": 168, "symmetry": "Au", "allowed_in": "neither Raman nor infrared", "gruneisen_parameter": null, "slope_cm-1_per_GPa": null, "kinetic_energy_and_motion": "S 88%"}, {"frequency_cm-1": 172, "symmetry": "B3u", "allowed_in": "infrared", "gruneisen_parameter": null, "slope_cm-1_per_GPa": null, "kinetic_energy_and_motion": "S 86%"}, {"frequency_cm-1": 177, "symmetry": "B3g", "allowed_in": "Raman", "gruneisen_parameter": null, "slope_cm-1_per_GPa": null, "kinetic_energy_and_motion": "S 83%"}, {"frequency_cm-1": 185, "symmetry": "Ag", "allowed_in": "Raman", "gruneisen_parameter": null, "slope_cm-1_per_GPa": null, "kinetic_energy_and_motion": "Ca 72%, S 23%"}, {"frequency_cm-1": 186, "symmetry": "B1u", "allowed_in": "infrared", "gruneisen_parameter": null, "slope_cm-1_per_GPa": null, "kinetic_energy_and_motion": "S 78%, Ca 20%"}, {"frequency_cm-1": 188, "symmetry": "B2g", "allowed_in": "Raman", "gruneisen_parameter": null, "slope_cm-1_per_GPa": null, "kinetic_energy_and_motion": "Ca 52%, S 48%"}, {"frequency_cm-1": 189, "symmetry": "B2u", "allowed_in": "infrared", "gruneisen_parameter": null, "slope_cm-1_per_GPa": null, "kinetic_energy_and_motion": "Ca 61%, S 36%"}, {"frequency_cm-1": 190, "symmetry": "B1g", "allowed_in": "Raman", "gruneisen_parameter": null, "slope_cm-1_per_GPa": null, "kinetic_energy_and_motion": "S 50%, Ca 48%"}, {"frequency_cm-1": 193, "symmetry": "B1u", "allowed_in": "infrared", "gruneisen_parameter": null, "slope_cm-1_per_GPa": null, "kinetic_energy_and_motion": "S 45%, Ca 27%, Zn 26%"}, {"frequency_cm-1": 194, "symmetry": "Ag", "allowed_in": "Raman", "gruneisen_parameter": null, "slope_cm-1_per_GPa": null, "kinetic_energy_and_motion": "S 45%, Ca 43%"}, {"frequency_cm-1": 218, "symmetry": "B1u", "allowed_in": "infrared", "gruneisen_parameter": null, "slope_cm-1_per_GPa": null, "kinetic_energy_and_motion": "Ca 50%, S 49%"}, {"frequency_cm-1": 233, "symmetry": "B3g", "allowed_in": "Raman", "gruneisen_parameter": null, "slope_cm-1_per_GPa": null, "kinetic_energy_and_motion": "Ca 70%, S 26%"}, {"frequency_cm-1": 238, "symmetry": "B2u", "allowed_in": "infrared", "gruneisen_parameter": null, "slope_cm-1_per_GPa": null, "kinetic_energy_and_motion": "S 63%, Zn 19%, Ca 17%"}, {"frequency_cm-1": 241, "symmetry": "B3u", "allowed_in": "infrared", "gruneisen_parameter": null, "slope_cm-1_per_GPa": null, "kinetic_energy_and_motion": "S 77%, Ca 15%; stretches Zn–S"}, {"frequency_cm-1": 245, "symmetry": "B1g", "allowed_in": "Raman", "gruneisen_parameter": null, "slope_cm-1_per_GPa": null, "kinetic_energy_and_motion": "S 86%; stretches Zn–S"}, {"frequency_cm-1": 245, "symmetry": "Au", "allowed_in": "neither Raman nor infrared", "gruneisen_parameter": null, "slope_cm-1_per_GPa": null, "kinetic_energy_and_motion": "S 68%, Ca 32%"}, {"frequency_cm-1": 248, "symmetry": "B3u", "allowed_in": "infrared", "gruneisen_parameter": null, "slope_cm-1_per_GPa": null, "kinetic_energy_and_motion": "S 77%, Ca 17%; stretches Zn–S"}, {"frequency_cm-1": 252, "symmetry": "Ag", "allowed_in": "Raman", "gruneisen_parameter": null, "slope_cm-1_per_GPa": null, "kinetic_energy_and_motion": "S 60%, Ca 40%"}, {"frequency_cm-1": 256, "symmetry": "B3g", "allowed_in": "Raman", "gruneisen_parameter": null, "slope_cm-1_per_GPa": null, "kinetic_energy_and_motion": "S 51%, Ca 47%"}, {"frequency_cm-1": 260, "symmetry": "B2u", "allowed_in": "infrared", "gruneisen_parameter": null, "slope_cm-1_per_GPa": null, "kinetic_energy_and_motion": "S 89%"}, {"frequency_cm-1": 268, "symmetry": "B1u", "allowed_in": "infrared", "gruneisen_parameter": null, "slope_cm-1_per_GPa": null, "kinetic_energy_and_motion": "S 76%, Ca 20%"}, {"frequency_cm-1": 268, "symmetry": "Ag", "allowed_in": "Raman", "gruneisen_parameter": null, "slope_cm-1_per_GPa": null, "kinetic_energy_and_motion": "S 48%, Ca 33%, Zn 19%"}, {"frequency_cm-1": 271, "symmetry": "B2u", "allowed_in": "infrared", "gruneisen_parameter": null, "slope_cm-1_per_GPa": null, "kinetic_energy_and_motion": "S 73%, Ca 27%"}, {"frequency_cm-1": 315, "symmetry": "B1u", "allowed_in": "infrared", "gruneisen_parameter": null, "slope_cm-1_per_GPa": null, "kinetic_energy_and_motion": "S 82%, Zn 16%; stretches Zn–S"}, {"frequency_cm-1": 342, "symmetry": "B3g", "allowed_in": "Raman", "gruneisen_parameter": null, "slope_cm-1_per_GPa": null, "kinetic_energy_and_motion": "S 80%, Zn 19%; stretches Zn–S"}, {"frequency_cm-1": 347, "symmetry": "Ag", "allowed_in": "Raman", "gruneisen_parameter": null, "slope_cm-1_per_GPa": null, "kinetic_energy_and_motion": "S 92%; stretches Zn–S"}, {"frequency_cm-1": 363, "symmetry": "B2u", "allowed_in": "infrared", "gruneisen_parameter": null, "slope_cm-1_per_GPa": null, "kinetic_energy_and_motion": "S 81%; stretches Zn–S"}], "bulk_modulus_GPa": 55, "percent_change_of_axes_for_1_percent_of_volume": {"a": 0.29, "b": 0.31, "c": 0.4}}, "structure": {"cell": {"a": 4.047, "b": 13.739, "c": 13.954}, "sites": [["Ba", "4c", 0, 0.1118, 0.25], ["Ca", "8f", 0, 0.3702, 0.0508], ["Zn", "4c", 0, 0.8383, 0.25], ["S", "4a", 0, 0, 0], ["S", "4c", 0, 0.4323, 0.25], ["S", "8f", 0, 0.2634, 0.6191]], "relaxed_in": "r²SCAN", "starting_structure": "a calculated one from the Alexandria database"}, "ground_state": {"method": "r²SCAN", "program": "dft", "energy_above_hull_meV_per_atom": 27, "magnetic_order": "none"}, "notes_on_the_results": {"notes": ["An imaginary frequency means that in r²SCAN the crystal would distort along that vibration. Moving the atoms along the vibration at 35i cm⁻¹ would lower the space group to Cmc2_1.", "No shift counts as a value, since the structure is unstable as calculated.", "Its harmonic spectrum, by frozen waves, has a mode of 35i cm⁻¹ at Γ, so the crystal may distort at 0 K, and all of this is for the undistorted structure."]}, "run_times": {"this_property": ["r²SCAN relaxation in a fixed cell, 6 runs (16 atoms, 96 k-points): from 13 s (2 steps) to 20 s (4 steps) on 16 vCPUs (AMD EPYC), summing to 94 s.", "r²SCAN DFPT Γ-point phonons with their ground state, 3 runs (16 atoms, 48 k-points): 55 to 64 s each on 16 vCPUs (Intel Xeon), summing to 2.9 min.", "Together these used 72 vCPU-minutes."]}}